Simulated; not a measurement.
{"formula": "BaAg2SiTeSe3", "space_group": "Cm", "property": "refractive index and optical absorption", "method": {"name": "r²SCAN+rVV10 by independent particles, moved to HSE06's gap, without excitons, local fields, phonons or spin–orbit coupling", "program": "dft", "known_error": "In our tests on 54 crystals with direct gaps over 1.2 eV, it missed the refractive index measured below the gap by 3% on average, while Abbe numbers were about a quarter too high, and absorption near the edge was often only half the measured."}, "notes": ["If p, d or f levels of Te form a band edge, spin–orbit coupling mixes them, which can brighten a weak or forbidden transition, though not one that parity forbids, and can shrink the spread between polarisations.", "The onsets share the error of HSE06's gap. In our tests on 80 compounds of Cu or Ag, HSE06 missed the measured gap by 0.35 eV on average, and was usually too narrow.", "Coordinates of k are in the reciprocal axes of the conventional cell.", "The remaining notes are on the crystal's structure and ground state.", "r²SCAN+rVV10 puts Cu's and Ag's filled d levels too high, so such a compound's gap is typically 0.6 to 1.1 eV too narrow, and can close."], "caution": "Some of these results are doubtful; see the notes after them.", "values": {"refractive_index_at_long_wavelengths": 2.63, "electronic_permittivity": 6.94, "refractive_index_at_589_nm": 2.91, "refractive_index_at_589_nm_by_polarisation": {"at 6° from a": 2.72, "along b": 2.96, "nearly perpendicular to the ab plane": 3.04}, "birefringence_at_long_wavelengths": 0.238, "birefringence_at_589_nm": 0.32, "abbe_number": null, "onset_of_direct_absorption_at_1_per_μm_eV": 2.36, "onset_above_band_gap_eV": 1.18, "onset_of_direct_absorption_at_10_per_μm_eV": 2.96, "direct_absorption_at_589_nm_per_μm": 0.16, "efficiency_of_an_ideal_solar_cell_0.5_μm_thick_by_direct_absorption_percent": 7.4}, "structure": {"cell": {"a": 8.389, "b": 9.984, "c": 6.594, "beta": 128.26}, "sites": [["Ag", "4b", 0, 0.2438, 0], ["Ba", "2a", 0.4868, 0, 0.4594], ["Si", "2a", 0.022, 0, 0.5097], ["Te", "2a", 0.6654, 0, 0.0955], ["Se", "2a", 0.0291, 0, 0.8608], ["Se", "4b", 0.1684, 0.1894, 0.503]], "relaxed_in": "r²SCAN+rVV10", "starting_structure": "a calculated one from the Open Quantum Materials Database"}, "ground_state": {"method": "r²SCAN+rVV10", "program": "dft", "energy_above_hull_meV_per_atom": 46, "magnetic_order": "none"}, "notes_on_the_results": {"notes": ["Every transition is moved up by 0.47 eV, which makes the least direct gap 1.54 eV, as in HSE06. The band gap in HSE06 is 1.18 eV, and without phonons nothing is absorbed between the two.", "The transition across r²SCAN+rVV10's least direct gap, at the zone-boundary point k = (1, 0, −0.5), is weak: its Kane energy 2|p|²/m is 0.02 eV, as a mean over polarisations. The first transition at that point whose mean Kane energy is 1 eV or more lies 1.78 eV higher.", "Direct absorption that is under 1 per μm, but can still matter in a thick piece, begins at the least direct gap of 1.54 eV.", "Some polarisation reaches 1 per μm at 2.30 eV, and at 2.51 eV all of them do, a spread of 0.21 eV. The first polarisation lies at 6° from a and the last along b, 90° apart.", "Up to 9 eV, the mean ε₂, smoothed by 0.1 eV, has peaks of 8.8 at 4.5 eV and 9.6 at 5.7 eV.", "Light of 589 nm lies above the direct gap, so the index there is the real part of a complex one, which we haven't tested and which can change fast with the wavelength. The mean index rises by 0.2967 from 656 to 486 nm, for an Abbe number of 6.4, which doesn't count, since the crystal absorbs at or near those wavelengths.", "Sunlight (AM1.5G) offers 40.8 mA/cm² above the band gap of 1.18 eV, of which a film 500 nm thick on a mirror, with no reflection at its front, absorbs 9.4 by direct transitions. With only the radiative loss of a perfect absorber with that gap, a film's efficiency would be 7.4%. With so indirect a gap a real film also absorbs with a phonon's help, as silicon does, and could be far more efficient."]}, "run_times": {"this_property": ["HSE06 single point, 2 runs (8 atoms, 4×4×4 k-mesh): 16 to 20 s each on 16 vCPUs (AMD EPYC).", "r²SCAN+rVV10 single point with independent-particle optics (8 atoms, 168 k-points, 84-point k-mesh for the optics, 103 bands, k·p interpolation between the k-points): 62 s on 4 vCPUs (AMD EPYC).", "r²SCAN+rVV10 single point with independent-particle optics (8 atoms, 168 k-points, 1 k-point for the optics, 18 empty bands): 48 s on 4 vCPUs (AMD EPYC).", "Together these used 17 vCPU-minutes."]}}